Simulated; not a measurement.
{"formula": "Ga2Te3", "space_group": "Cc", "property": "core-level binding energy in X-ray photoemission", "of": {"line": "Ga 2p3/2"}, "method": {"name": "HSE06 without the valence electrons' spin–orbit coupling, with a core electron taken out of one atom in a supercell of 50 atoms, and the valence electrons relaxed (ΔSCF)", "program": "dft", "known_error": "In our tests without moments, this calculation in HSE06 put 15 measured lines of elements past Ti too low by 0.4 to 2.8 eV, so only differences between one element's crystals should be set against measurements."}, "notes": ["The hole leaves the supercell charged. The DFT code adds 0.18 eV for its periodic images, with the electrons' permittivity of 9.6 to 10.5 that it gives in r²SCAN.", "Counted from the valence band's top, an energy tells as much of that top as of the atom's charge, and a spectrum that is counted from the Fermi level would lie higher.", "If the valence band's top is mainly of the p states of Te, spin–orbit coupling would raise it, and the energy with it, by tenths of an eV.", "The sites of Ga are numbered as the structure lists them, and a value without a site is the mean over its atoms.", "The energies are the calculation's own, with no measured line to set their scale. In the supercell, the DFT code's search for a lower state of the electrons was off. Satellites, vibrations and surfaces are left out.", "The remaining notes are on the crystal's structure and ground state.", "Without spin–orbit coupling, a narrow gap in r²SCAN+rVV10 of a compound of Sb, Te, Hg or Tl can be too wide as well as too narrow.", "With spin–orbit coupling a gap in r²SCAN+rVV10 is usually too narrow, so it needn't be nearer the real one than the gap without."], "values": {"binding_energy_from_the_valence_band_top_eV": 1114.28, "binding_energy_from_the_valence_band_top_by_site_eV": {"Ga1": 1114.3, "Ga2": 1114.27}, "counted_from": "the valence band's top"}, "structure": {"cell": {"a": 7.231, "b": 12.634, "c": 7.21, "beta": 108.83}, "sites": [["Ga", "4a", 0, 0.0866, 0], ["Ga", "4a", 0.0283, 0.2497, 0.5032], ["Te", "4a", 0.1275, 0.4176, 0.3581], ["Te", "4a", 0.1384, 0.2637, 0.8915], ["Te", "4a", 0.1697, 0.0772, 0.3873]], "relaxed_in": "r²SCAN+rVV10", "starting_structure": "a calculated one from the Materials Project"}, "ground_state": {"method": "r²SCAN+rVV10", "program": "dft", "energy_above_hull_meV_per_atom": 0, "magnetic_order": "none"}, "notes_on_the_results": {"notes": ["The same calculation in plain r²SCAN gives a mean of 1119.87 eV. Part of that difference is the core's own, and alike in all of the element's crystals."]}, "run_times": {"this_property": ["HSE06 single point (10 atoms, 30 k-points): 20 s on 16 vCPUs (AMD EPYC).", "r²SCAN DFPT permittivity and Born charges with their ground state (10 atoms, 5×5×5 k-mesh, 8×8×8 k-mesh for the density and further k-points of its own for the field's response): 3.1 min on 16 vCPUs (AMD EPYC).", "pydefect, image-charge correction: 2 s on 4 vCPUs (AMD EPYC).", "HSE06 ΔSCF core-level binding energy from a ground state and a spin-polarised core-hole run, 2 runs (50 atoms, 6 k-points): 40 to 51 min each on 32 vCPUs (Intel Xeon).", "r²SCAN+rVV10 single point (10 atoms, 30 k-points): 12 s on 4 vCPUs (AMD EPYC).", "r²SCAN single point (10 atoms, 30 k-points): 14 s on 4 vCPUs (AMD EPYC).", "r²SCAN ΔSCF core-level binding energy from a ground state and a spin-polarised core-hole run, 2 runs (50 atoms, 6 k-points): 2.6 min each on 16 vCPUs (AMD EPYC).", "Together these used 51 vCPU-hours."]}}